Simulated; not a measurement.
{"formula": "TiNi4Al3", "space_group": "P4/mmm", "property": "orbital make-up of the electronic states", "method": {"name": "r²SCAN, with Löwdin's projections of the states", "program": "our DFT code", "known_error": "In our tests on 61 crystals, our DFT code and VASP agreed within 0.05 eV on a centre and 1 point on a share nine times in ten, but another choice of orbitals often changes a share by 10 to 60% of itself, and typically moves a centre by 0.1 eV, or by 0.3 for an early metal's d and 0.7 for a metal's p."}, "notes": ["Our DFT code projects the states on free atoms' orbitals, made orthogonal by Löwdin's method, and our own script averages over energy, so counts and shares are approximate.", "A shell's centre is the mean energy of the middle 80% of its filled states, over all its element's atoms, and its marks are the means around their 10% and 90% points. Its count includes its share of the bonds, so a formally empty shell has one too.", "Energies are from the Fermi level, and states are counted down to −12 eV, or −17 for Ti 3d and Al 3p. A shell may have gaps between its marks, so its centre is a mean and needn't be a level. Weight in a distant band can pull a mark far out, and the centre too.", "Densities of states are of both spins, and are converged to about 5%, except beside narrow peaks and in dips. Those at the Fermi level are averaged over about 0.1 eV, so beside a steep edge they take in its tail.", "The rest of the states lies in shells that aren't named, such as most elements' outer s, or in no orbital, as between the atoms. Most metals' empty p shells aren't projected on, so their neighbours' counts and shares take in part of that weight."], "values": {"filled_shells": {"Ti 3d": {"electrons_per_atom": 2.9, "centre_eV": -2.69, "lower_mark_eV": -5.1, "upper_mark_eV": -0.4}, "Ni 3d": {"electrons_per_atom": 8.9, "centre_eV": -2.46, "lower_mark_eV": -3.9, "upper_mark_eV": -1.1}, "Al 3p": {"electrons_per_atom": 2.5, "centre_eV": -4.18, "lower_mark_eV": -7.8, "upper_mark_eV": -1.1}}, "states_at_the_fermi_level_per_eV_per_atom": 0.53, "mean_states_per_eV_per_atom_in_ranges_from_the_fermi_level": {"−1.5 to 0 eV": 0.53, "−0.3 to 0 eV": 0.57, "0 to 0.3 eV": 0.54, "0 to 1.5 eV": 0.46}, "shares_at_the_fermi_level_percent": {"Ni 3d": 49, "Ti 3d": 22, "Al 3p": 19, "the rest": 11}, "states_at_the_fermi_level_per_eV_per_atom_of_its_element": {"Ti 3d": 0.93, "Ni 3d": 0.51, "Al 3p": 0.26}}, "structure": {"cell": {"a": 4.104, "c": 5.775}, "sites": [["Ti", "1a", 0, 0, 0], ["Ni", "4i", 0, 0.5, 0.2508], ["Al", "1b", 0, 0, 0.5], ["Al", "1c", 0.5, 0.5, 0], ["Al", "1d", 0.5, 0.5, 0.5]], "relaxed_in": "r²SCAN", "starting_structure": "a calculated one from the Alexandria database"}, "ground_state": {"method": "r²SCAN", "program": "our DFT code", "energy_above_hull_meV_per_atom": 24, "magnetic_order": "none"}, "notes_on_the_results": {"notes": ["Within 1.5 eV of the Fermi level the density of states, per eV and atom and averaged over about 0.1 eV, is highest (0.93) at −0.60 eV. It stays above half of that from −0.83 to +0.62 eV. Within 1.5 eV of the Fermi level it is lowest (0.24) at −1.10 eV."]}, "run_times": {"this_property": ["Our DFT code, r²SCAN single point with density of states (8 atoms, 486 k-points, 3,072-point k-mesh for the density of states): 12 s on 16 vCPUs (AMD EPYC)."]}}